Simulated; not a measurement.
{"material": "amorphous SiO₂/largely crystalline HfO₂ with an oxide layer of 50% Sn and 50% W, at 10.9×10¹⁴ cations/cm²", "family": "thinner and thicker dipole layers between amorphous silica and largely crystalline hafnia", "design": {"dopant": "W", "codopant": "Sn", "share": 50, "cations": 12}, "added_cations_1e14_per_cm2": {"Sn": 5.44, "W": 5.44}, "method": "Learned potentials made this structure. NEP89 quenched the two films, and PET-MAD relaxed them, and then, with every mass set to 25 u, melted the middle of the stack at 5000 K, held it at 3200 K for 4.5 ps, cooled it to 1400 K in 9 ps and then to 100 K, and relaxed it. r²SCAN at 500 eV (PAW, Γ point, dipole correction) then relaxed it for up to 12 steps, towards 0.12 eV/Å. Atoms tagged 0 stayed where the potentials put them, and those tagged 2 moved as one body. The undoped stacks' and crystalline oxides' values were calculated beforehand in the DFT code, with the same PAW files. A threshold shift is the vacuum step of a blank, which is the same stack with a layer of HfO₂, less this stack's. The blank's layer has as many cations as this one. What HSE06 adds to the blank is taken from a blank with eight. No cell was tested for whether bonds still join the silica to the hafnia.", "check_against_measurements": "At this dose the method failed its check. With La, Al and Y, mean shifts from the blank were 0.37 V off, where predicting no shift gives 0.29, though the three came out in the measured order. From the stack with no layer, which wasn't the check's zero, they were 0.20 V off. The measured values were interpolated or scaled from other doses, and the other elements and quantities are unchecked at this one. No measured shift was compared for Sn. No measured shift was compared for W.", "limits": "There is no silicon channel, gate metal or fixed charge, and the layer was put at the interface by hand. The potentials have no explicit long-range electrostatics. PET-MAD's energies favour large dipoles more than r²SCAN's do, so it probably exaggerates differences between layers. The slab's free faces can set its gap. The melt's height is fixed by an assumed volume for each oxide, which the added thickness mostly repeats.", "note": "This is one small glass. Its step scatters from glass to glass by 0.6 to 1.2 V, depending on the layer, so only the mean of many is a prediction. A state's shares are as the DFT code divides it among the atoms, and another division would give other shares.", "zero_of_the_shifts": "The blank only adds HfO₂ to HfO₂, which should shift nothing, yet its vacuum step lies 0.41 ± 0.05 V from that of the stack with no layer, for an unknown cause. So the zero of these shifts is unsure by about that much, and those from the blank were mostly more negative than the measured ones.", "threshold_shift_of_all_cells_V": {"mean": -0.424, "standard_error": 0.084, "cells": 115, "mean_from_the_stack_with_no_layer": -0.031}, "r2SCAN": {"vacuum_step_hafnia_less_silica_eV": -0.472, "slab_gap_eV": 1.405, "highest_filled_state_shares": {"Si": 0.0, "O": 0.95, "Hf": 0.04, "Sn": 0.0, "W": 0.0}, "lowest_empty_state_shares": {"Si": 0.01, "O": 0.51, "Hf": 0.01, "Sn": 0.32, "W": 0.15}, "threshold_shift_V": -1.643, "largest_force_left_eV_per_angstrom": 0.331, "dopants": {"Sn": {"effective_coordination_number": 5.0, "oxygen_bond_angstrom": 2.022, "share_of_its_oxygens_on_Si": 0.35, "share_of_its_oxygens_on_Hf": 0.38}, "W": {"effective_coordination_number": 4.49, "oxygen_bond_angstrom": 1.836, "share_of_its_oxygens_on_Si": 0.21, "share_of_its_oxygens_on_Hf": 0.39}}, "Si_O_Si_bridges": 40, "oxygens_on_one_Si": 16, "O_O_bonds": 0}, "structure_from_the_learned_potentials": {"cell_angstrom": [10.5, 10.5, 32.0], "elements": "Si O Si O Si O Si Si O O O Si O Si O O O Si O O O O Si O Si O O O O Si O O O O O O Si Si Si Si Si O O O O O Si O O O O O O O O O Si O O O Si Si O O O Si O Si O O Si Si O O Hf Hf O O Hf O Hf O O O O Hf Hf O Hf O Hf O O Hf O O O O O Hf O Hf O O O O Hf O O O O Hf O O Hf O O Hf Hf O O Hf O Hf Hf O Hf O O O Hf O O O Hf O O O O O O Hf Hf O O Sn Sn O O O O O O O O O O Sn O O W O O W O O W O W W Sn Sn O O O O O O O O O O O W O Sn", "tags": "010100001111110111111101100110010010111010000111100000100001010011010010121221122121122112221112211121211111221211112211122212121221221222121222111111111111111111111111111111111111111111", "positions_angstrom": [[3.743, 9.258, 7.336], [4.132, 3.688, 11.067], [0.996, 9.025, 6.495], [5.244, 1.346, 10.933], [5.669, 6.847, 7.502], [3.729, 0.395, 7.55], [1.188, 6.043, 6.176], [9.689, 3.949, 5.944], [0.275, 1.207, 11.634], [4.59, 7.943, 11.052], [3.22, 4.818, 21.048], [8.716, 1.333, 9.333], [2.71, 8.101, 12.987], [0.276, 4.885, 11.672], [6.398, 7.084, 8.928], [10.027, 9.076, 11.935], [3.346, 5.853, 11.932], [9.462, 3.762, 16.412], [0.305, 4.796, 10.035], [8.81, 0.073, 10.298], [3.532, 3.827, 13.703], [1.544, 3.936, 12.121], [3.985, 4.706, 6.297], [8.401, 0.652, 12.736], [1.786, 0.856, 11.124], [5.349, 4.508, 5.371], [6.988, 3.467, 7.205], [8.799, 2.74, 10.095], [2.659, 0.479, 12.418], [10.188, 5.199, 8.61], [9.614, 4.097, 7.571], [1.486, 1.691, 14.421], [8.946, 6.193, 8.894], [3.477, 3.138, 6.535], [0.464, 6.302, 12.366], [4.702, 2.614, 8.617], [3.157, 4.295, 12.207], [6.035, 8.143, 11.812], [4.222, 2.349, 10.178], [4.295, 1.884, 7.232], [8.118, 3.702, 11.204], [2.595, 9.152, 6.187], [4.532, 5.652, 7.547], [8.241, 4.316, 5.239], [0.747, 9.041, 8.106], [2.665, 1.838, 10.182], [3.149, 7.382, 11.563], [7.309, 7.319, 11.181], [9.333, 4.268, 12.116], [8.18, 1.117, 6.2], [0.695, 7.567, 5.828], [9.844, 1.242, 8.21], [0.072, 10.287, 6.007], [0.232, 5.026, 5.358], [1.541, 10.092, 10.196], [2.716, 5.594, 5.772], [6.854, 4.629, 6.053], [5.634, 1.477, 6.42], [7.288, 1.22, 8.611], [7.071, 2.84, 12.072], [9.772, 1.103, 6.558], [9.57, 0.081, 11.74], [5.046, 8.304, 7.0], [3.22, 8.6, 8.73], [7.323, 4.878, 10.413], [7.561, 6.381, 9.84], [6.85, 6.189, 6.563], [1.764, 8.772, 9.373], [0.929, 5.877, 7.786], [10.278, 2.436, 5.76], [2.151, 0.302, 13.971], [7.044, 1.832, 7.115], [9.332, 0.874, 17.935], [3.081, 3.022, 24.748], [9.274, 7.036, 16.367], [1.832, 6.514, 26.335], [5.936, 4.768, 26.759], [6.13, 7.632, 18.583], [8.449, 9.978, 22.451], [0.686, 4.765, 26.761], [1.833, 3.016, 26.335], [3.137, 7.668, 15.81], [8.331, 3.015, 24.749], [1.53, 6.288, 22.523], [4.762, 2.638, 21.078], [9.744, 8.264, 25.231], [7.083, 3.016, 26.335], [0.147, 7.776, 20.62], [0.279, 1.265, 21.123], [0.688, 8.265, 26.755], [4.495, 8.268, 25.23], [5.61, 10.018, 24.945], [7.084, 3.994, 21.519], [8.523, 4.546, 19.794], [6.807, 0.521, 16.855], [0.688, 1.266, 26.758], [8.33, 6.519, 24.748], [4.227, 8.264, 23.199], [1.6, 0.13, 22.086], [6.834, 7.292, 20.463], [3.129, 4.77, 26.707], [3.422, 6.524, 22.49], [0.358, 6.513, 24.945], [4.718, 1.54, 18.493], [9.464, 10.362, 20.842], [9.111, 6.281, 18.42], [3.339, 9.954, 22.5], [4.362, 9.466, 18.135], [0.361, 3.016, 24.945], [3.079, 10.016, 24.747], [9.634, 1.318, 23.045], [9.745, 4.764, 25.232], [0.134, 5.119, 20.298], [8.406, 6.268, 21.046], [8.413, 3.029, 22.602], [9.576, 8.326, 23.116], [8.38, 1.27, 26.706], [1.832, 10.015, 26.332], [5.966, 1.017, 20.419], [4.283, 10.306, 20.667], [9.104, 5.154, 15.759], [9.746, 1.267, 25.231], [5.937, 1.266, 26.76], [7.081, 6.517, 26.334], [3.402, 3.028, 22.599], [3.13, 8.266, 26.705], [0.435, 6.752, 19.047], [3.129, 1.268, 26.7], [4.163, 1.218, 23.128], [8.377, 4.768, 26.703], [4.495, 4.768, 25.232], [5.253, 6.439, 21.272], [8.38, 8.267, 26.707], [8.329, 10.018, 24.75], [10.126, 6.611, 22.195], [5.609, 3.017, 24.946], [3.08, 6.517, 24.748], [5.938, 8.269, 26.758], [4.33, 4.741, 23.172], [0.356, 10.015, 24.945], [8.521, 2.513, 15.885], [4.497, 1.266, 25.229], [7.083, 10.017, 26.336], [5.609, 6.518, 24.944], [5.632, 8.755, 15.982], [5.317, 4.524, 20.589], [4.288, 8.632, 14.501], [7.041, 8.832, 21.65], [3.191, 2.666, 16.44], [6.686, 5.223, 19.32], [1.642, 2.877, 21.738], [4.124, 4.074, 18.914], [2.613, 7.483, 18.546], [6.704, 10.079, 19.169], [3.0, 8.211, 21.053], [9.397, 2.887, 20.863], [3.986, 5.274, 16.758], [2.054, 3.448, 14.975], [0.625, 7.269, 17.01], [8.081, 8.584, 17.076], [4.587, 2.999, 17.549], [6.203, 3.2, 16.88], [1.913, 7.587, 10.496], [6.425, 9.104, 17.578], [5.816, 1.006, 13.789], [1.708, 5.171, 18.244], [3.16, 9.068, 19.393], [7.179, 2.252, 19.178], [6.576, 1.002, 12.286], [7.876, 1.786, 17.503], [0.982, 1.109, 17.438], [0.496, 8.056, 13.295], [9.624, 7.661, 14.592], [1.715, 5.4, 15.38], [1.145, 2.185, 19.278], [6.417, 9.716, 11.738], [0.495, 3.243, 16.307], [7.153, 1.15, 22.028], [9.527, 4.703, 23.091], [9.005, 3.622, 17.989], [1.752, 10.079, 19.156], [3.497, 10.383, 14.776], [5.701, 7.819, 13.378], [2.55, 6.254, 16.773], [0.984, 9.729, 14.235], [1.759, 3.975, 19.943]]}, "structure_after_r2SCAN": {"cell_angstrom": [10.5, 10.5, 32.0], "elements": "Si O Si O Si O Si Si O O O Si O Si O O O Si O O O O Si O Si O O O O Si O O O O O O Si Si Si Si Si O O O O O Si O O O O O O O O O Si O O O Si Si O O O Si O Si O O Si Si O O Hf Hf O O Hf O Hf O O O O Hf Hf O Hf O Hf O O Hf O O O O O Hf O Hf O O O O Hf O O O O Hf O O Hf O O Hf Hf O O Hf O Hf Hf O Hf O O O Hf O O O Hf O O O O O O Hf Hf O O Sn Sn O O O O O O O O O O Sn O O W O O W O O W O W W Sn Sn O O O O O O O O O O O W O Sn", "tags": "010100001111110111111101100110010010111010000111100000100001010011010010121221122121122112221112211121211111221211112211122212121221221222121222111111111111111111111111111111111111111111", "positions_angstrom": [[3.743, 9.258, 7.336], [4.082, 3.647, 11.039], [0.996, 9.025, 6.495], [5.244, 1.308, 10.907], [5.669, 6.847, 7.502], [3.729, 0.395, 7.55], [1.188, 6.043, 6.176], [9.689, 3.949, 5.944], [0.233, 1.153, 11.628], [4.606, 7.806, 11.022], [3.56, 4.778, 20.98], [8.712, 1.328, 9.329], [2.72, 8.087, 12.916], [0.267, 4.831, 11.65], [6.398, 7.084, 8.928], [10.003, 9.046, 11.945], [3.337, 5.776, 12.069], [9.589, 3.706, 16.426], [0.31, 4.741, 10.018], [8.753, 0.067, 10.309], [3.556, 3.566, 13.659], [1.513, 3.862, 12.145], [3.985, 4.706, 6.297], [8.358, 0.584, 12.762], [1.772, 0.802, 11.216], [5.349, 4.508, 5.371], [6.988, 3.467, 7.205], [8.813, 2.728, 10.091], [2.54, 0.665, 12.644], [10.188, 5.199, 8.61], [9.614, 4.097, 7.571], [1.59, 1.388, 15.076], [8.946, 6.193, 8.894], [3.477, 3.138, 6.535], [0.49, 6.259, 12.295], [4.702, 2.614, 8.617], [3.124, 4.202, 12.212], [6.042, 8.06, 11.776], [4.204, 2.3, 10.163], [4.295, 1.884, 7.232], [8.104, 3.686, 11.182], [2.595, 9.152, 6.187], [4.532, 5.652, 7.547], [8.241, 4.316, 5.239], [0.747, 9.041, 8.106], [2.669, 1.725, 10.231], [3.153, 7.277, 11.541], [7.353, 7.308, 11.156], [9.311, 4.256, 12.101], [8.18, 1.117, 6.2], [0.695, 7.567, 5.828], [9.844, 1.242, 8.21], [0.072, 10.287, 6.007], [0.232, 5.026, 5.358], [1.636, 9.937, 10.396], [2.716, 5.594, 5.772], [6.854, 4.629, 6.053], [5.634, 1.477, 6.42], [7.288, 1.22, 8.611], [7.074, 2.792, 12.046], [9.772, 1.103, 6.558], [9.52, 0.041, 11.744], [5.046, 8.304, 7.0], [3.22, 8.6, 8.73], [7.308, 4.858, 10.387], [7.562, 6.364, 9.819], [6.85, 6.189, 6.563], [1.77, 8.716, 9.388], [0.929, 5.877, 7.786], [10.278, 2.436, 5.76], [2.184, 0.136, 14.149], [7.044, 1.832, 7.115], [9.877, 0.85, 17.683], [3.428, 2.979, 24.663], [9.524, 6.914, 16.298], [2.179, 6.471, 26.249], [6.282, 4.726, 26.673], [6.389, 7.364, 18.351], [8.722, 9.957, 22.44], [1.032, 4.722, 26.676], [2.18, 2.974, 26.249], [3.467, 7.409, 15.761], [8.677, 2.973, 24.663], [1.851, 6.356, 22.371], [5.183, 2.602, 21.026], [10.091, 8.222, 25.145], [7.429, 2.974, 26.25], [0.402, 7.822, 20.515], [0.49, 1.246, 21.123], [1.035, 8.222, 26.67], [4.842, 8.226, 25.145], [5.956, 9.975, 24.86], [7.449, 4.064, 21.488], [8.812, 4.622, 19.798], [7.206, 0.342, 16.843], [1.034, 1.224, 26.672], [8.676, 6.477, 24.663], [4.507, 8.235, 23.064], [1.872, 0.033, 21.852], [7.072, 7.458, 20.362], [3.475, 4.727, 26.621], [3.751, 6.481, 22.44], [0.705, 6.47, 24.86], [4.98, 1.464, 18.533], [9.678, 10.373, 20.769], [9.431, 6.213, 18.357], [3.598, 9.91, 22.408], [4.667, 9.301, 18.09], [0.707, 2.974, 24.859], [3.426, 9.973, 24.662], [9.977, 1.293, 22.954], [10.092, 4.722, 25.146], [0.404, 5.193, 20.305], [8.627, 6.431, 20.962], [8.713, 3.019, 22.56], [9.874, 8.327, 23.019], [8.726, 1.227, 26.621], [2.178, 9.972, 26.246], [6.284, 0.851, 20.471], [4.47, 10.347, 20.529], [9.301, 5.047, 15.676], [10.092, 1.224, 25.145], [6.284, 1.224, 26.675], [7.428, 6.475, 26.248], [3.775, 2.965, 22.535], [3.476, 8.224, 26.62], [0.732, 6.778, 18.995], [3.476, 1.226, 26.614], [4.473, 1.141, 23.01], [8.723, 4.725, 26.618], [4.842, 4.725, 25.146], [5.554, 6.485, 21.16], [8.727, 8.224, 26.621], [8.676, 9.976, 24.664], [10.408, 6.605, 22.138], [5.956, 2.974, 24.861], [3.427, 6.474, 24.663], [6.285, 8.227, 26.672], [4.706, 4.693, 23.06], [0.703, 9.973, 24.859], [8.764, 2.431, 15.826], [4.844, 1.224, 25.144], [7.43, 9.974, 26.25], [5.955, 6.476, 24.858], [5.897, 8.712, 15.877], [5.679, 4.527, 20.598], [4.47, 8.521, 14.488], [7.186, 8.984, 21.624], [3.178, 2.403, 16.683], [6.999, 5.147, 19.253], [1.971, 2.838, 21.721], [4.596, 4.06, 18.858], [2.77, 7.572, 18.398], [6.942, 9.726, 19.172], [3.258, 8.268, 20.81], [9.7, 2.915, 20.794], [4.036, 4.89, 16.572], [2.253, 3.309, 15.085], [0.913, 7.09, 16.857], [8.39, 8.469, 17.008], [4.825, 2.892, 17.565], [6.458, 2.945, 16.899], [1.949, 7.443, 10.425], [6.711, 8.901, 17.502], [5.755, 1.049, 13.756], [2.05, 5.157, 18.304], [3.33, 9.173, 19.201], [7.55, 1.853, 19.149], [6.55, 0.969, 12.272], [8.215, 1.634, 17.46], [1.312, 1.437, 17.431], [0.547, 7.995, 13.219], [9.699, 7.551, 14.515], [1.811, 5.26, 15.307], [1.436, 2.26, 19.244], [6.327, 9.657, 11.801], [0.679, 3.226, 16.486], [7.461, 1.185, 22.055], [9.857, 4.694, 22.983], [9.107, 3.539, 17.979], [2.062, 10.315, 18.458], [3.583, 10.203, 14.836], [5.743, 7.623, 13.324], [2.715, 6.075, 16.702], [1.007, 9.586, 14.306], [1.984, 4.016, 20.052]]}, "run_times": ["melt and quench of 2 cells with the learned potential PET-MAD, 64 runs (186 atoms): 2,515 to 9,291 s each on 4 vCPUs (AMD EPYC, Intel Xeon).", "r²SCAN relaxation, 127 runs (186 atoms): 167 to 864 s each on 16 vCPUs (AMD EPYC, Intel Xeon).", "HSE06 single point, 4 runs (186 atoms): 613 to 890 s each on 16 vCPUs (AMD EPYC)."]}